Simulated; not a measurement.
{"formula": "Pr2NiO4", "space_group": "P4_2/ncm", "property": "orbital make-up of the electronic states", "method": {"name": "r²SCAN+U (U = 2.4 eV on Ni), with Löwdin's projections of the states", "program": "our DFT code", "known_error": "In our tests on eleven compounds of Cr to Ni, VASP's U, which acts on other orbitals than our DFT code's, gave the d states 1 to 9 points more of the valence edge, in one made the lowest empty state another band's, and moved the d states' centre up by up to 0.4 eV and the anion's p down by up to 0.6 in the five where those were compared, while another choice of orbitals often changes a share by 10 to 60% of itself."}, "notes": ["Our DFT code projects the states on free atoms' orbitals, made orthogonal by Löwdin's method, and our own script averages over energy, so counts and shares are approximate.", "A shell's centre is the mean energy of the middle 80% of its filled states, over all its element's atoms, and its marks are the means around their 10% and 90% points. Its count includes its share of the bonds, so a formally empty shell has one too.", "What a shell has below the lowest energy that is counted, as in the 2s bands of N, O and F, is left out, so its count can be short.", "Energies are from the valence-band top, and states are counted down to −12 eV. A shell may have gaps between its marks, so its centre is a mean and needn't be a level. Weight in a distant band can pull a mark far out, and the centre too.", "The U lowers the filled states of the shell that it acts on and raises the empty ones, so these figures depend on its size.", "The shares of the highest filled and the lowest empty state are means over any states that are degenerate with them. Those within 0.3 eV can differ, since a flatter band nearby can outweigh that state.", "The rest of the states lies in shells that aren't named, such as most elements' outer s, or in no orbital, as between the atoms. Most metals' empty p shells aren't projected on, so their neighbours' counts and shares take in part of that weight.", "The d shell of Pr is wide enough to take in part of the neighbours' states, so its weight in the filled states can be too high.", "The remaining notes are on the crystal's structure and ground state.", "Pr is calculated as trivalent, with its 4f electrons held in the core, so their moment and levels are left out. Its PAW file is pslibrary's, regenerated with an added f projector that was set by agreement with VASP.", "Pr's filled 4f level can really lie above the anions' bands, and narrow the gap greatly.", "In our tests on oxides of divalent Mn or Ni, the gap in r²SCAN with a U was mostly too narrow, by up to 1.8 eV.", "r²SCAN+U can choose the wrong magnetic order, or give one to a crystal that really has none."], "structure": {"origin_choice": 2, "cell": {"a": 5.518, "c": 12.312}, "sites": [["Pr", "8i", 0.0125, 0.0125, 0.1361], ["Ni", "4c", 0, 0, 0.5], ["O", "4a", 0.75, 0.25, 0], ["O", "4e", 0.25, 0.25, 0.4781], ["O", "8i", 0.0426, 0.0426, 0.6776]], "relaxed_in": "r²SCAN+U (U = 2.4 eV on Ni)", "starting_structure": "a measured one from the Crystallography Open Database"}, "values": {"filled_shells": {"Pr 5d": {"electrons_per_atom": 1.3, "centre_eV": -3.43, "lower_mark_eV": -5.0, "upper_mark_eV": -1.7}, "Ni 3d": {"electrons_per_atom": 8.2, "centre_eV": -2.79, "lower_mark_eV": -5.3, "upper_mark_eV": -0.8}, "O 2p": {"electrons_per_atom": 5.0, "centre_eV": -2.94, "lower_mark_eV": -5.0, "upper_mark_eV": -1.2}}, "shares_within_0.3_eV_of_the_valence_band_top_percent": {"O 2p": 59, "Ni 3d": 36, "Pr 5d": 1, "the rest": 4}, "shares_within_0.3_eV_of_the_conduction_band_bottom_percent": {"Pr 5d": 80, "O 2p": 8, "Ni 3d": 1, "the rest": 12}, "shares_of_the_highest_filled_state_percent": {"O 2p": 65, "Ni 3d": 32, "the rest": 3}, "shares_of_the_lowest_empty_state_percent": {"Pr 5d": 79, "O 2p": 8, "Ni 3d": 1, "the rest": 13}}, "ground_state": {"method": "r²SCAN+U", "program": "our DFT code", "energy_above_hull_meV_per_atom": 10, "magnetic_order_without_4f_moments": "antiferromagnetic"}, "run_times": {"this_property": ["Our DFT code, r²SCAN+U single point with density of states (28 atoms, 75 k-points, 500-point k-mesh for the density of states, spin-polarised): 3.6 min on 16 vCPUs (AMD EPYC)."]}}